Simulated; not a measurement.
{"material": "amorphous Sm₀.₉Al₀.₁O₁.₅ on GaN", "family": "amorphous insulators on GaN and silicon carbide", "design": {"channel": "GaN", "host": "Sm", "guest": "Al", "share": 0.1, "nitrogen": 0}, "what": "one cell of amorphous Sm₀.₉Al₀.₁O₁.₅", "formula": "Al4Sm36O60", "method": "Quenched from the melt with the learned potential PET-MAD, which also gave the vibrations, and relaxed with its cell in r²SCAN (our DFT code). The gap with vibrations is from one snapshot, so its difference from the gap at rest is noisy. A gap is at Γ. It passes over one filled level for every 20 anions, and up to as many empty ones that are spread over fewer than ten atoms. The optical permittivity is from r²SCAN in VASP.", "check_against_measurements": {"summary": "Barriers for holes were compared with 18 photoemission values from three groups, mostly of simple oxides on GaN. A change of insulator within one group's values was 0.63 eV off, against 1.03 eV for predicting no change, but among the metal oxides alone it was hardly better than predicting no change. Barriers for electrons failed the same check (1.6 eV off, no better than no change), and oxynitrides, the interface's own dipole and the other properties are unchecked.", "properties": {"barrier for holes": {"bar": "missed, with an error in a change of 0.63 eV, where 0.5 was allowed and predicting no change gives 1.03", "least_change_taken_as_resolved": "0.65 eV"}}, "failed": {"barrier for electrons": "an error in a change of 1.63 eV, against a bar of 0.50 and 1.60 for predicting no change"}}, "known_limit": "Against 12 measured cases on GaN and SiC, ten of this method's conduction edges were within about 0.8 eV, as often high as low. MgO's was about 3 eV too low, and that of an oxide of Al and Ti 1.5 eV too high. So a change in the barrier for electrons between insulators was no better than predicting none. Where our DFT code holds a lanthanide's 4f shell in the core, it uses pslibrary's PAW files with an added f projector. That projector was set by agreement with VASP, so a repeat in VASP isn't wholly independent.", "caveats": ["The learned potential treated Sm as Y. DFT has Sm with its 4f shell in the core, so the edges leave out any 4f levels.", "By our own rule, a cell is partly crystallised if its cations' strongest Bragg peak is over half a perfect crystal's. Glassy ones have 0.15 to 0.4 of it, and some lie between.", "The hybrid's gaps of these glasses can miss those of real films by about 2 eV either way. Silica's is 9.9 eV against a measured 8.9 (Afanas'ev and Stesmans, 2000), and MgO's barriers on GaN are 2.3 eV for holes and 0.1 for electrons, against a measured 1.2 and 2.8 (Supardan and colleagues, 2019)."], "quench_ps": 13.8, "partly_crystallised": false, "density_g_cm3": 6.749, "optical_permittivity_zz": 3.876, "gap_ev": {"r2scan": 3.753, "hse06": 4.702, "dielectric_dependent_pbe0": 5.502, "dielectric_dependent_pbe0_with_vibrations": 5.307}, "cations": {"Al": {"anions_around": 4.0, "median_bond_angstrom": 1.772}, "Sm": {"anions_around": 5.972, "median_bond_angstrom": 2.348}}, "largest_force_left_ev_angstrom": 0.036, "structure_from_learned_potential": {"lattice_angstrom": [[11.466, 0.0, 0.0], [0.0, 11.466, 0.0], [0.0, 0.0, 11.466]], "sites_fractional": [["O", 0.4903, 0.1088, 0.5791], ["Sm", 0.2157, 0.5633, 0.7675], ["O", 0.8167, 0.7555, 0.7279], ["O", 0.5351, 0.2933, 0.7583], ["Sm", 0.5958, 0.1901, 0.1951], ["Sm", 0.3939, 0.7453, 0.4879], ["O", 0.7923, 0.2789, 0.7612], ["Sm", 0.0756, 0.4283, 0.0947], ["O", 0.7962, 0.9662, 0.0153], ["O", 0.0072, 0.9508, 0.696], ["Sm", 0.1221, 0.0455, 0.8174], ["O", 0.4234, 0.6325, 0.3187], ["Sm", 0.747, 0.6321, 0.8738], ["O", 0.5722, 0.9907, 0.1444], ["O", 0.5414, 0.6161, 0.5292], ["Sm", 0.2512, 0.6669, 0.2261], ["Sm", 0.6069, 0.9832, 0.9663], ["Sm", 0.3707, 0.2096, 0.4536], ["O", 0.6998, 0.4994, 0.9982], ["Sm", 0.5912, 0.9802, 0.4532], ["O", 0.4182, 0.7567, 0.1105], ["O", 0.1363, 0.599, 0.3714], ["Sm", 0.9765, 0.3865, 0.8061], ["Al", 0.5082, 0.7365, 0.2359], ["O", 0.404, 0.1946, 0.1434], ["O", 0.2459, 0.9975, 0.071], ["O", 0.3265, 0.4232, 0.7166], ["O", 0.7352, 0.8532, 0.489], ["O", 0.5116, 0.8565, 0.5971], ["Sm", 0.1361, 0.8125, 0.6338], ["Sm", 0.2003, 0.1718, 0.145], ["O", 0.781, 0.0403, 0.7167], ["Sm", 0.494, 0.6263, 0.9548], ["O", 0.953, 0.325, 0.4781], ["O", 0.0857, 0.3002, 0.2326], ["O", 0.9247, 0.3324, 0.9911], ["O", 0.2779, 0.9082, 0.536], ["O", 0.0479, 0.6903, 0.7532], ["O", 0.0227, 0.8404, 0.4743], ["Sm", 0.7736, 0.4603, 0.1747], ["Sm", 0.5, 0.4645, 0.6527], ["Sm", 0.7667, 0.8024, 0.1211], ["Al", 0.0532, 0.2308, 0.5508], ["O", 0.8697, 0.7348, 0.9739], ["O", 0.642, 0.3775, 0.5465], ["O", 0.4004, 0.402, 0.4646], ["Sm", 0.3886, 0.9833, 0.6963], ["O", 0.9434, 0.5476, 0.1748], ["Sm", 0.5575, 0.4916, 0.3763], ["Sm", 0.2019, 0.4673, 0.504], ["O", 0.2793, 0.1338, 0.7574], ["O", 0.9448, 0.1001, 0.8848], ["O", 0.0883, 0.5068, 0.91], ["O", 0.2146, 0.8616, 0.2747], ["O", 0.5053, 0.1132, 0.3434], ["O", 0.792, 0.2553, 0.2088], ["O", 0.2501, 0.4997, 0.1454], ["Sm", 0.1543, 0.9737, 0.41], ["Sm", 0.3041, 0.847, 0.9554], ["O", 0.1681, 0.7426, 0.074], ["O", 0.0857, 0.4589, 0.658], ["O", 0.9281, 0.811, 0.2221], ["Al", 0.8782, 0.1512, 0.7586], ["O", 0.8949, 0.6242, 0.5325], ["O", 0.4487, 0.953, 0.8738], ["Sm", 0.8642, 0.1563, 0.048], ["O", 0.4844, 0.8541, 0.3375], ["Sm", 0.8829, 0.9033, 0.852], ["Sm", 0.6514, 0.3413, 0.9014], ["O", 0.0109, 0.2078, 0.6977], ["Sm", 0.0735, 0.9052, 0.1329], ["O", 0.664, 0.1814, 0.0006], ["O", 0.3315, 0.6694, 0.881], ["O", 0.2352, 0.8927, 0.7776], ["Sm", 0.6569, 0.7397, 0.6137], ["O", 0.231, 0.295, 0.9995], ["O", 0.6345, 0.7736, 0.9552], ["Sm", 0.3917, 0.9886, 0.2213], ["O", 0.0086, 0.0854, 0.1717], ["Sm", 0.8215, 0.4462, 0.5279], ["O", 0.5849, 0.5929, 0.7753], ["O", 0.2645, 0.1047, 0.3233], ["O", 0.0544, 0.8909, 0.9374], ["O", 0.5632, 0.386, 0.2139], ["O", 0.2616, 0.648, 0.5947], ["Sm", 0.6541, 0.2009, 0.6257], ["Sm", 0.9645, 0.6774, 0.3557], ["Sm", 0.3892, 0.3818, 0.1151], ["Sm", 0.9451, 0.2141, 0.318], ["O", 0.7426, 0.102, 0.4823], ["Al", 0.9205, 0.6454, 0.6801], ["O", 0.0139, 0.1004, 0.4677], ["O", 0.8529, 0.5211, 0.7436], ["O", 0.6452, 0.679, 0.2076], ["O", 0.1951, 0.2684, 0.5137], ["Sm", 0.8767, 0.9675, 0.543], ["Sm", 0.3503, 0.2854, 0.84], ["O", 0.7557, 0.4986, 0.3613], ["Sm", 0.0446, 0.6869, 0.9538], ["O", 0.468, 0.4229, 0.9524]]}, "structure_after_r2scan": {"lattice_angstrom": [[11.568, -0.249, 0.446], [-0.249, 11.612, -0.479], [0.446, -0.479, 11.913]], "sites_fractional": [["O", 0.4887, 0.1169, 0.5655], ["Sm", 0.1952, 0.5787, 0.7799], ["O", 0.7969, 0.7516, 0.7522], ["O", 0.5429, 0.3109, 0.7586], ["Sm", 0.599, 0.1873, 0.1913], ["Sm", 0.3914, 0.729, 0.4901], ["O", 0.7871, 0.2788, 0.755], ["Sm", 0.1248, 0.3901, 0.0574], ["O", 0.7836, 0.9736, 0.0024], ["O", 0.984, 0.9472, 0.6842], ["Sm", 0.096, 0.0938, 0.7956], ["O", 0.4389, 0.5904, 0.2951], ["Sm", 0.7132, 0.6265, 0.9006], ["O", 0.5707, 0.9862, 0.1319], ["O", 0.5422, 0.6258, 0.5381], ["Sm", 0.2365, 0.6657, 0.2065], ["Sm", 0.5924, 0.9778, 0.9511], ["Sm", 0.3832, 0.2176, 0.4336], ["O", 0.8092, 0.4631, 0.9835], ["Sm", 0.5907, 0.9696, 0.4503], ["O", 0.414, 0.7473, 0.1356], ["O", 0.1439, 0.5889, 0.3661], ["Sm", 0.9643, 0.3839, 0.8058], ["Al", 0.5144, 0.7106, 0.2321], ["O", 0.4085, 0.2721, 0.2453], ["O", 0.27, 0.997, 0.0977], ["O", 0.341, 0.4581, 0.7925], ["O", 0.7278, 0.8395, 0.494], ["O", 0.4972, 0.8639, 0.5949], ["Sm", 0.1099, 0.7995, 0.6264], ["Sm", 0.2476, 0.1753, 0.1714], ["O", 0.7488, 0.055, 0.6727], ["Sm", 0.4391, 0.6453, 0.9474], ["O", 0.956, 0.3189, 0.4679], ["O", 0.0622, 0.2268, 0.1731], ["O", 0.0495, 0.2584, 0.9272], ["O", 0.2732, 0.8874, 0.537], ["O", 0.0261, 0.7076, 0.7815], ["O", 0.0176, 0.8354, 0.4603], ["Sm", 0.8046, 0.4418, 0.1766], ["Sm", 0.4934, 0.4722, 0.6619], ["Sm", 0.7691, 0.8501, 0.1423], ["Al", 0.046, 0.2273, 0.5318], ["O", 0.8463, 0.7469, 0.9868], ["O", 0.6521, 0.3881, 0.537], ["O", 0.4022, 0.4172, 0.4876], ["Sm", 0.3728, 0.9967, 0.6856], ["O", 0.9973, 0.5167, 0.167], ["Sm", 0.5833, 0.493, 0.3917], ["Sm", 0.1949, 0.4673, 0.4992], ["O", 0.2736, 0.164, 0.7453], ["O", 0.8928, 0.0952, 0.8584], ["O", 0.0769, 0.501, 0.9188], ["O", 0.2059, 0.8523, 0.278], ["O", 0.5135, 0.0882, 0.3338], ["O", 0.8014, 0.2452, 0.1793], ["O", 0.2891, 0.5276, 0.0773], ["Sm", 0.1631, 0.9712, 0.428], ["Sm", 0.253, 0.8881, 0.9284], ["O", 0.1472, 0.7533, 0.058], ["O", 0.0808, 0.4489, 0.6628], ["O", 0.9374, 0.7636, 0.2048], ["Al", 0.8524, 0.1441, 0.7377], ["O", 0.9371, 0.6346, 0.5623], ["O", 0.4247, 0.9785, 0.8596], ["Sm", 0.924, 0.1285, 0.0448], ["O", 0.49, 0.8256, 0.3413], ["Sm", 0.9018, 0.8885, 0.8616], ["Sm", 0.6621, 0.3367, 0.9086], ["O", 0.9903, 0.1975, 0.6715], ["Sm", 0.0739, 0.9087, 0.1588], ["O", 0.5869, 0.1943, 0.0016], ["O", 0.311, 0.7181, 0.8542], ["O", 0.1974, 0.9261, 0.7612], ["Sm", 0.6355, 0.7575, 0.6477], ["O", 0.3045, 0.2972, 0.0376], ["O", 0.5943, 0.7799, 0.9449], ["Sm", 0.3988, 0.9457, 0.2267], ["O", 0.907, 0.0115, 0.2043], ["Sm", 0.8416, 0.4559, 0.5416], ["O", 0.5731, 0.6108, 0.7719], ["O", 0.2778, 0.0846, 0.3273], ["O", 0.0548, 0.9782, 0.9727], ["O", 0.6143, 0.3975, 0.2183], ["O", 0.2477, 0.6379, 0.599], ["Sm", 0.6522, 0.2114, 0.6118], ["Sm", 0.9616, 0.6631, 0.3634], ["Sm", 0.4369, 0.428, 0.1386], ["Sm", 0.8985, 0.1745, 0.3247], ["O", 0.752, 0.1026, 0.4436], ["Al", 0.9057, 0.6512, 0.7089], ["O", 0.0119, 0.0938, 0.4507], ["O", 0.837, 0.5213, 0.7452], ["O", 0.6573, 0.6907, 0.1879], ["O", 0.1915, 0.2633, 0.4972], ["Sm", 0.8727, 0.9605, 0.5314], ["Sm", 0.3672, 0.287, 0.8531], ["O", 0.7998, 0.5198, 0.3708], ["Sm", 0.9881, 0.6425, 0.0335], ["O", 0.5452, 0.4816, 0.9793]]}, "run_times": ["r²SCAN and HSE06 on the channel's crystal in our DFT code (4 atoms): 11 s on 16 vCPUs (Intel Xeon).", "melt, quench and vibrations of the glass with PET-MAD, 6 runs (100 atoms): 1,375 to 1,920 s each on 4 vCPUs (AMD EPYC).", "r²SCAN relaxation of the glass in our DFT code, 6 runs (100 atoms): 152 to 867 s each on 16 vCPUs (AMD EPYC).", "levels of the glass in our DFT code, once with HSE06 and twice with dielectric-dependent PBE0, 6 runs (100 atoms): 236 to 836 s each on 16 vCPUs (AMD EPYC, Intel Xeon).", "melt and quench of the insulator on the channel with PET-MAD, 10 runs (277 atoms): 708 to 2,020 s each on 16 vCPUs (AMD EPYC, Intel Xeon).", "r²SCAN relaxation of the stack in our DFT code, 10 runs (367 atoms): 465 to 1,003 s each on 16 vCPUs (AMD EPYC, Intel Xeon)."]}